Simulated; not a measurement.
{"formula": "CaMn3O(PO4)3", "space_group": "P2_1/m", "property": "magnetic ground state among collinear orders", "method": {"name": "r²SCAN+U (U = 1.7 eV on Mn)", "program": "dft", "known_error": "On oxides and halides with a U in our tests, it told rightly whether a magnet has a net moment or is an antiferromagnet in 158 of 184, missed measured ordered moments by 0.3 μB on average, and gave an order to 10 of 11 that really have none. Its competing phases and elements may have used any of our builds. Put on one zero, their energies agreed within 0.13 meV per atom in nine of ten, but about one magnetic run in fifty ended in another state."}, "notes": ["The moments are spins alone, and a site's is that within a sphere whose radius is about 0.4 of its atom's shortest bond.", "A label such as Mn1 counts that element's sites, in the structure's order.", "In our tests on oxides, the gap in r²SCAN with a U missed measured ones by 0.5 eV on average, and was about as often too wide as too narrow."], "caution": "Some of these results are doubtful; see the notes after them.", "structure": {"cell": {"a": 7.357, "b": 6.221, "c": 10.271, "beta": 98.58}, "sites": [["Ca", "2e", 0.3386, 0.25, 0.8063], ["Mn", "2a", 0, 0, 0], ["Mn", "2e", 0.3223, 0.25, 0.226], ["Mn", "2e", 0.7662, 0.25, 0.4222], ["P", "2e", 0.2253, 0.25, 0.4947], ["P", "2e", 0.6748, 0.25, 0.1024], ["P", "2e", 0.7645, 0.25, 0.7466], ["O", "2e", 0.0484, 0.25, 0.3988], ["O", "2e", 0.1145, 0.25, 0.0902], ["O", "2e", 0.39, 0.25, 0.4176], ["O", "2e", 0.4907, 0.25, 0.018], ["O", "2e", 0.6312, 0.25, 0.2463], ["O", "2e", 0.8133, 0.25, 0.6084], ["O", "2e", 0.9408, 0.25, 0.8465], ["O", "4f", 0.212, 0.5462, 0.9122], ["O", "4f", 0.2457, 0.0586, 0.594], ["O", "4f", 0.3571, 0.5566, 0.2264]], "relaxed_in": "r²SCAN+U (U = 1.7 eV on Mn)", "starting_structure": "a calculated one from the Materials Project"}, "values": {"magnetic_order": "ferromagnetic", "kind_of_order_is_decided_in_this_method": false, "net_moment_μB_per_formula_unit": 12.0, "magnetisation_T": 0.6, "site_moments_μB": {"Mn1": 3.41, "Mn2": 3.36, "Mn3": 3.34, "O1": 0.06, "O2": -0.06, "O7": 0.07}, "list_of_orders": [{"order": "spins opposed in none of the Mn1–Mn1 pairs at 3.11 Å, none of the Mn2–Mn3 pairs at 3.57 Å, all of the Mn3–Mn3 pairs at 4.74 Å and all of the Mn2–Mn3 pairs at 4.82 Å", "energy_meV_per_magnetic_atom": -0.8}, {"order": "spins opposed in none of the Mn1–Mn1 pairs at 3.11 Å, all of the Mn2–Mn3 pairs at 3.57 Å, none of the Mn3–Mn3 pairs at 4.74 Å and none of the Mn2–Mn3 pairs at 4.82 Å", "energy_meV_per_magnetic_atom": -0.5}, {"order": "spins opposed in none of the Mn1–Mn1 pairs at 3.11 Å, all of the Mn2–Mn3 pairs at 3.57 Å, all of the Mn3–Mn3 pairs at 4.74 Å and all of the Mn2–Mn3 pairs at 4.82 Å", "energy_meV_per_magnetic_atom": -0.3}, {"order": "parallel spins", "energy_meV_per_magnetic_atom": 0}, {"order": "spins opposed in all of the Mn1–Mn1 pairs at 3.11 Å, none of the Mn2–Mn3 pairs at 3.57 Å, all of the Mn3–Mn3 pairs at 4.74 Å and all of the Mn2–Mn3 pairs at 4.82 Å", "energy_meV_per_magnetic_atom": 12.9}]}, "ground_state": {"method": "r²SCAN+U", "program": "dft", "energy_above_hull_meV_per_atom": 3}, "notes_on_the_results": {"notes": ["By their coarse meshes of k-points, the list's energies can be several meV off.", "The magnetic order is undecided, since the lowest states are too close to rank with confidence. One of them has opposed spins and no net moment, and the values are for another.", "No state is clearly lower than this one, of those found from 36 collinear starts. The list's distances and energies, per Mn, are from rougher runs with fewer k-points, on the structure relaxed from parallel spins. With the full k-points, and relaxed only where that promised a gain, the best other state lies 0.8 meV per Mn lower. That is so slight that parallel spins are shown by convention. The gap depends on the order: in r²SCAN+U and on the same k-points, another state, with opposed spins and no net moment, has a gap that is 0.06 eV wider. The list leaves out further states, from +0.3 up.", "The electrons with a U may settle in several states, and this is the lowest that a search found in this cell."]}}